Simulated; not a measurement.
{"formula": "Ba4LaMg5", "space_group": "P4/mmm", "property": "electric field gradients and quadrupole couplings", "method": {"name": "r²SCAN", "program": "dft", "known_error": "These runs use the DFT code's usual PAW data, as the ground state did."}, "notes": ["The gradients are for atoms at rest. Vzz is the tensor's principal value of largest size. A coupling is the size of eQVzz/h, for the isotope's tabulated quadrupole moment Q (Stone, IAEA, INDC(NDS)-0833, 2021). A site's number counts its element's sites in the structure's order.", "The gradients are those of the magnetic state, whose order, uneven filling of the orbitals or slight distortion can give a site a gradient or an asymmetry that the structure's symmetry forbids. Where it makes a site's atoms differ, the largest is given. An NQR line leaves out the hyperfine field of that order, which would split it."], "caution": "Some of these results are doubtful; see the notes after them.", "structure": {"cell": {"a": 4.259, "c": 21.866}, "sites": [["Ba", "2g", 0, 0, 0.1884], ["Ba", "2g", 0, 0, 0.3963], ["La", "1a", 0, 0, 0], ["Mg", "1d", 0.5, 0.5, 0.5], ["Mg", "2h", 0.5, 0.5, 0.0806], ["Mg", "2h", 0.5, 0.5, 0.2934]], "relaxed_in": "r²SCAN", "starting_structure": "a calculated one from the Alexandria database"}, "values": {"sites": {"Ba1": {"Vzz_1e21_V_per_m2": -2.32, "asymmetry": 0.0, "isotope": "137Ba", "quadrupole_coupling_size_MHz": 13.2, "highest_NQR_line_MHz": 6.61}, "Ba2": {"Vzz_1e21_V_per_m2": -2.47, "asymmetry": 0.0, "isotope": "137Ba", "quadrupole_coupling_size_MHz": 14.1, "highest_NQR_line_MHz": 7.04}, "La": {"Vzz_1e21_V_per_m2": 8.04, "asymmetry": 0.0, "Vzz_axis": "along c", "isotope": "139La", "quadrupole_coupling_size_MHz": 40.0, "highest_NQR_line_MHz": 8.58}, "Mg1": {"Vzz_1e21_V_per_m2": 0.03}, "Mg2": {"Vzz_1e21_V_per_m2": -0.12, "asymmetry": 0.0, "isotope": "25Mg", "quadrupole_coupling_size_MHz": 0.569, "highest_NQR_line_MHz": 0.171}, "Mg3": {"Vzz_1e21_V_per_m2": -0.04}}}, "ground_state": {"method": "r²SCAN", "program": "dft", "energy_above_hull_meV_per_atom": null, "magnetic_order": "ferromagnetic", "kind_of_order_is_decided_in_this_method": false}, "notes_on_the_results": {"notes": ["At Ba1, Ba2, Mg1, Mg2 and Mg3, a coarser mesh of k-points may change the gradient by up to a quarter, or by 0.04 × 10²¹ V/m² where it is small.", "At Mg1 the asymmetry comes out as 0.00, and 25Mg's coupling and highest NQR line as 0.148 and 0.045 MHz. Only Vzz is given as a value, and it shows only that the gradient is near zero, since in a metal so small a one may be mostly the k-mesh's noise.", "At Mg3 the asymmetry comes out as 0.00, and 25Mg's coupling and highest NQR line as 0.179 and 0.054 MHz. Only Vzz is given as a value, and it shows only that the gradient is near zero, since in a metal so small a one may be mostly the k-mesh's noise.", "The remaining notes are on the crystal's structure and ground state.", "The magnetic order is undecided, since a rougher run with opposed spins, which are slight within the atomic spheres, ended near or below parallel spins and wasn't followed up. DFT often gives a metal weak moments that the real one lacks, so this one's may not be real.", "We don't give the energy above the hull, which is in doubt."]}, "run_times": {"this_property": ["r²SCAN single point with electric field gradients (10 atoms, 1,024 k-points, spin-polarised): 79 s on 16 vCPUs (Intel Xeon).", "r²SCAN single point with electric field gradients on a coarser k-mesh as a check (10 atoms, 484 k-points, spin-polarised): 4.7 min on 4 vCPUs (Intel Xeon).", "Together these used 40 vCPU-minutes."]}}